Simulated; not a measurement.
{"formula": "C8H6ClN2S2", "space_group": "P2_1", "property": "Bader charges", "method": {"name": "r²SCAN+rVV10, with Bader's analysis of the density", "program": "our DFT code", "known_error": "In our tests on over 100 crystals, our DFT code's and VASP's mean charges of an element differed by 0.01 e in the median, and by about 0.3 e at most, in perchlorates, where our DFT code's match a calculation with all the electrons."}, "notes": ["Sites are numbered by element in the order of the structure's list, and are given only where an element's atoms differ by 0.05 e or more.", "A Bader charge is not an oxidation state: in a salt it's usually smaller, and in an alloy it also counts how the atoms share the space.", "Our own script averages the atoms' charges, and gives any maximum of the density on a bond between two like atoms of a non-metal or metalloid to those atoms."], "caution": "The crystal's structure or ground state is in some doubt; see the notes after the results.", "values": {"mean_charges_e": {"C": 0.14, "H": 0.06, "N": -1.35, "S": 0.71, "Cl": -0.25}, "charges_of_unlike_sites_e": {"C1": -0.02, "C2": -0.01, "C3": -0.04, "C4": -0.01, "C5": -0.03, "C6": 0.03, "C7": -0.03, "C8": 0.02, "C9": 0.0, "C10": 0.03, "C11": 1.14, "C12": 0.0, "C13": 0.01, "C14": 0.03, "C15": 1.14, "C16": 0.02, "H1": 0.05, "H2": 0.03, "H3": 0.04, "H4": 0.09, "H5": 0.1, "H6": 0.06, "H7": 0.05, "H8": 0.03, "H9": 0.05, "H10": 0.06, "H11": 0.1, "H12": 0.1, "S1": 0.74, "S2": 0.65, "S3": 0.76, "S4": 0.69}, "mean_basin_volumes_Å3": {"C": 9.4, "H": 6.3, "N": 16.1, "S": 22.1, "Cl": 28.1}}, "structure": {"cell": {"a": 5.827, "b": 13.282, "c": 11.446, "beta": 96.37}, "sites": [["C", "2a", 0.0086, 0, 0.1611], ["C", "2a", 0.015, 0.6772, 0.1021], ["C", "2a", 0.0472, 0.2514, 0.323], ["C", "2a", 0.0556, 0.3769, 0.1581], ["C", "2a", 0.0642, 0.5727, 0.9219], ["C", "2a", 0.0661, 0.0995, 0.9875], ["C", "2a", 0.1431, 0.1733, 0.3928], ["C", "2a", 0.1543, 0.2901, 0.2293], ["C", "2a", 0.2226, 0.9535, 0.1576], ["C", "2a", 0.2759, 0.0492, 0.9846], ["C", "2a", 0.3106, 0.8791, 0.2467], ["C", "2a", 0.3543, 0.1319, 0.3709], ["C", "2a", 0.3577, 0.9791, 0.0686], ["C", "2a", 0.3615, 0.2442, 0.2074], ["C", "2a", 0.461, 0.0502, 0.4445], ["C", "2a", 0.4636, 0.1677, 0.2768], ["H", "2a", -0.0065, 0.8554, 0.9335], ["H", "2a", 0.0966, 0.9065, 0.8064], ["H", "2a", 0.0486, 0.6436, 0.1897], ["H", "2a", 0.0544, 0.1432, 0.4633], ["H", "2a", 0.0975, 0.4803, 0.7703], ["H", "2a", 0.116, 0.7838, 0.6589], ["H", "2a", 0.1165, 0.2351, 0.8915], ["H", "2a", 0.1737, 0.7127, 0.0806], ["H", "2a", 0.1834, 0.4371, 0.1564], ["H", "2a", 0.2282, 0.6103, 0.9181], ["H", "2a", 0.3742, 0.6349, 0.7416], ["H", "2a", 0.5241, 0.944, 0.0652], ["N", "2a", 0.1735, 0.8453, 0.324], ["N", "2a", 0.3261, 0.519, 0.5719], ["N", "2a", 0.3434, 0.0103, 0.5263], ["N", "2a", 0.4713, 0.347, 0.7527], ["S", "2a", 0.2245, 0.4288, 0.4864], ["S", "2a", 0.2913, 0.7626, 0.4169], ["S", "2a", 0.3835, 0.2688, 0.6499], ["S", "2a", 0.475, 0.9207, 0.6028], ["Cl", "2a", 0.4373, 0.0731, 0.8687], ["Cl", "2a", 0.4989, 0.2859, 0.0895]], "relaxed_in": "r²SCAN+rVV10", "starting_structure": "a measured one from the Crystallography Open Database"}, "ground_state": {"method": "r²SCAN+rVV10", "program": "our DFT code", "energy_above_hull_meV_per_atom": 313, "magnetic_order": "none"}, "notes_on_the_results": {"notes": ["The remaining notes are on the crystal's structure and ground state.", "In our tests on crystals of molecules, so narrow a gap in r²SCAN+rVV10 was typically 25 to 40% narrower than HSE06's, which may itself be too narrow."]}, "run_times": {"this_property": ["Our DFT code, r²SCAN+rVV10 single point with Bader charges (76 atoms, 48 k-points): 78 s on 16 vCPUs (Intel Xeon)."]}}